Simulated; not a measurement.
{"formula": "Ca5SnS6", "space_group": "C2/m", "property": "orbital make-up of the electronic states", "method": {"name": "r²SCAN, with Löwdin's projections of the states", "program": "our DFT code", "known_error": "In our tests on 61 crystals, our DFT code and VASP agreed within 0.05 eV on a centre and 1 point on a share nine times in ten, but another choice of orbitals often changes a share by 10 to 60% of itself, and typically moves a centre by 0.1 eV, or by 0.3 for an early metal's d and 0.7 for a metal's p."}, "notes": ["Our DFT code projects the states on free atoms' orbitals, made orthogonal by Löwdin's method, and our own script averages over energy, so counts and shares are approximate.", "A shell's centre is the mean energy of the middle 80% of its filled states, over all its element's atoms, and its marks are the means around their 10% and 90% points. Its count includes its share of the bonds, so a formally empty shell has one too.", "Energies are from the valence-band top, and states are counted down to −17 eV. A shell may have gaps between its marks, so its centre is a mean and needn't be a level. Weight in a distant band can pull a mark far out, and the centre too.", "The shares of the highest filled and the lowest empty state are means over any states that are degenerate with them. Those within 0.3 eV can differ, since a flatter band nearby can outweigh that state.", "The rest of the states lies in shells that aren't named, such as most elements' outer s, or in no orbital, as between the atoms. Most metals' empty p shells aren't projected on, so their neighbours' counts and shares take in part of that weight.", "The empty d shell of Ca is projected on for the shares, and not for the counts.", "The d shell of Ca is wide enough to take in part of the neighbours' states, so its weight in the filled states can be too high.", "These states are calculated without spin–orbit coupling, which would split Sn 5p.", "The remaining notes are on the crystal's structure and ground state.", "The gap in r²SCAN is typically 20 to 30% too narrow, by our tests."], "structure": {"cell": {"a": 7.02, "b": 12.158, "c": 7.015, "beta": 109.49}, "sites": [["Ca", "2a", 0, 0, 0], ["Ca", "4g", 0, 0.3351, 0], ["Ca", "4h", 0, 0.1672, 0.5], ["Sn", "2d", 0, 0.5, 0.5], ["S", "4i", 0.2454, 0, 0.7534], ["S", "8j", 0.2462, 0.1694, 0.247]], "relaxed_in": "r²SCAN", "starting_structure": "a calculated one from the Alexandria database"}, "values": {"filled_shells": {"Sn 5s": {"electrons_per_atom": 1.9, "centre_eV": -4.84, "lower_mark_eV": -8.2, "upper_mark_eV": -0.1}, "Sn 5p": {"electrons_per_atom": 1.6, "centre_eV": null, "lower_mark_eV": null, "upper_mark_eV": -2.5}, "S 3p": {"electrons_per_atom": 5.3, "centre_eV": -2.32, "lower_mark_eV": -3.6, "upper_mark_eV": -1.4}}, "shares_within_0.3_eV_of_the_valence_band_top_percent": {"S 3p": 54, "Sn 5s": 30, "Ca 3d": 12, "the rest": 4}, "shares_within_0.3_eV_of_the_conduction_band_bottom_percent": {"Ca 3d": 88, "S 3p": 2, "the rest": 10}, "shares_of_the_highest_filled_state_percent": {"S 3p": 53, "Sn 5s": 31, "Ca 3d": 13, "the rest": 3}, "shares_of_the_lowest_empty_state_percent": {"Ca 3d": 90, "the rest": 10}}, "ground_state": {"method": "r²SCAN", "program": "our DFT code", "energy_above_hull_meV_per_atom": 33, "magnetic_order": "none"}, "notes_on_the_results": {"notes": ["Part of Sn 5p lies far down, among the s bands, which pull its lower mark down to −12.1 eV, and can pull its centre too, which comes out at −4.42 eV, so neither is given as a value."]}, "run_times": {"this_property": ["Our DFT code, r²SCAN single point with density of states, 2 runs (12 atoms, 100 k-points, 900-point k-mesh for the density of states): 26 to 33 s each on 16 vCPUs (AMD EPYC).", "Of these, the runs added for the analysis of the shells (methods run: r²SCAN) used 6.9 vCPU-minutes.", "Of these, the runs added for the analysis of the band edges (methods run: r²SCAN) used 8.8 vCPU-minutes.", "A calculation may also rest on runs that weren't added for it."]}}